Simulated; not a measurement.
{"formula": "CuFe2O2(PO4)2", "space_group": "P2_1/c", "property": "relaxed structure and formation energy", "method": {"name": "r²SCAN+U (U = 2.5 eV on Fe)", "program": "dft", "known_error": "On oxides and halides with a U in our tests, it missed measured formation enthalpies by 0.03 eV per atom and volumes by 1% on average. Its competing phases and elements may have used any of our builds. Put on one zero, their energies agreed within 0.13 meV per atom in nine of ten, but about one magnetic run in fifty ended in another state."}, "notes": ["A learned potential took the relaxation's first steps, and DFT finished it. No distortion of lower symmetry was looked for, except any that an order of spins or orbitals brings, so the crystal may be unstable against one.", "The hull is built from a list of measured and predicted phases of these elements, in the same method. Most of those were relaxed by a learned potential and then loosely by DFT, which in a few left the potential's cell as it was.", "The energies of the metals with a U, and of O₂, F₂ and Cl₂, each have a shift that is fitted to measured formation enthalpies.", "The states at the Fermi level are averaged over about 0.1 eV.", "A label such as O1 counts that element's sites, in the structure's order.", "The formation energy is relative to fcc Cu, Fe's fitted energy, black P (measured enthalpies usually start from red P or else from white P, which lies higher) and O₂'s fitted energy.", "r²SCAN binds monovalent Cu in oxides too weakly against divalent Cu and the metal, by about 0.1 eV for each Cu atom in our test against measurement. So it makes Cu₂O unstable against CuO and Cu, though the real one is stable.", "r²SCAN+U can choose the wrong magnetic order, or give one to a crystal that really has none."], "caution": "Some of these results are doubtful; see the notes after them.", "values": {"formation_energy_eV_per_atom": -1.768, "energy_above_hull_meV_per_atom": 109, "band_gap_eV": 0.0, "states_at_fermi_level_per_eV_per_atom": 0.17, "unenhanced_sommerfeld_coefficient_mJ_per_K2_per_mol_of_atoms": 0.4, "density_g_per_cm3": 3.9, "volume_Å3_per_atom": 11.27, "magnetic_order": "antiferromagnetic", "kind_of_order_is_decided_in_this_method": true, "net_moment_μB_per_formula_unit": 0.0, "dimensions_of_bonding": 3, "is_polar": false, "nearest_neighbours_Å": {"P–O": 1.52, "Cu–O": 1.82, "Fe–O": 1.91}, "neighbours": {"Cu": "6 O (2 at 1.82, 2 at 1.89 and 2 at 2.41 Å)", "Fe": "6 O at 1.91 to 2.11 Å [FeO₆ octahedron, uneven bonds, angles 73 to 99°]", "P": "4 O (3 at 1.52 and 1 at 1.58 Å)", "O1": "1 P at 1.52 Å, 1 Fe at 2.01 Å (P–O–Fe 135°) and 1 Cu at 2.41 Å", "O2": "1 P at 1.58 Å, 1 Cu at 1.82 Å (P–O–Cu 130°) and 1 Fe at 2.11 Å", "O3": "1 Cu at 1.89 Å and 2 Fe at 1.92 and 2.02 Å", "O4 and O5": "1 P at 1.52 Å and 1 Fe at 1.91 to 1.95 Å (P–O–Fe 137 to 144°)"}, "shortest_distances_of_other_pairs_Å": {"Cu–Fe": 2.86, "Fe–Fe": 3.51}, "lowest_mixture_of_other_formulas": [{"formula": "CuFeO(PO4)", "space_group": "Pnma", "share_of_atoms": 0.533, "formation_energy_eV_per_atom": -1.872, "structure_is_from": "the Materials Project"}, {"formula": "FePO4", "space_group": "P-1", "share_of_atoms": 0.4, "formation_energy_eV_per_atom": -2.197, "structure_is_from": "the Materials Project"}, {"formula": "O2", "share_of_atoms": 0.067}], "energy_above_that_mixture_meV_per_atom": 109}, "structure": {"cell": {"a": 6.836, "b": 8.026, "c": 6.972, "beta": 117.89}, "sites": [["Cu", "2a", 0, 0, 0], ["Fe", "4e", 0.2531, 0.2243, 0.4762], ["P", "4e", 0.2596, 0.5953, 0.2543], ["O", "4e", 0.073, 0.7143, 0.1187], ["O", "4e", 0.1547, 0.0341, 0.8503], ["O", "4e", 0.2181, 0.142, 0.2036], ["O", "4e", 0.334, 0.014, 0.6218], ["O", "4e", 0.4488, 0.6922, 0.4308]], "relaxed_in": "r²SCAN+U (U = 2.5 eV on Fe)", "before_relaxation": {"source": "a calculated one from the Materials Project", "space_group": "P2_1/c", "cell": {"a": 6.912, "b": 8.141, "c": 7.264, "beta": 118.22}, "sites": [["Cu", "2a", 0, 0, 0], ["Fe", "4e", 0.2583, 0.2223, 0.4793], ["P", "4e", 0.258, 0.5929, 0.2562], ["O", "4e", 0.067, 0.7053, 0.1151], ["O", "4e", 0.1606, 0.036, 0.8565], ["O", "4e", 0.2079, 0.1392, 0.1989], ["O", "4e", 0.3402, 0.0163, 0.6352], ["O", "4e", 0.441, 0.6965, 0.4234]]}}, "notes_on_the_results": {"notes": ["Through its 6 O, Cu shares faces with 2 Fe, and corners with 2 Fe and 4 P. Through its 6 O, Fe shares a face with 1 Cu, and corners with 1 Cu, 2 Fe (Fe–O–Fe 126°) and 4 P. Through its 4 O, P shares corners with 2 Cu and 4 Fe.", "The FePO₄ in the mixture lies 17 meV per atom below a measured form, which is in space group P3_121 (COD 1518115).", "Another structure of this formula, one from the Materials Project in space group P2_1, is level with the crystal, and has nearly the same volume.", "Occupations of the d shells' natural orbitals, out of 1 for each spin, with U = 2.5 eV on Fe: Fe, majority 0.99 × 4, 0.90 and minority 0.27, 0.22, 0.14, 0.11, 0.09.", "The electrons with a U may settle in several states, and this is the lowest that a search found in this cell.", "Its Fermi level lies about 0.5 eV below a gap of about 0.4 eV, with 4 holes between them for every 60 atoms.", "The crystal comes out as a metal with its U, which suits insulators: a U favours moments, and an order of charges or orbitals that would open a gap can be missed."]}, "run_times": {"relaxation_and_ground_state": ["The learned potential PET-OMat, first guess at the structure, which DFT may not use (30 atoms): 8 s on 4 vCPUs (AMD EPYC).", "r²SCAN+U single point, 26 runs: from 9 s (30 atoms, 80 k-points, light settings) to 1.8 min (60 atoms, 126 k-points, spin-polarised) on 16 vCPUs (AMD EPYC), summing to 14 min.", "r²SCAN+U search for the lowest filling of the orbitals, 2 runs (spin-polarised, light settings): 35 s (60 atoms, 4 k-points) and 83 s (30 atoms, 8 k-points) on 4 vCPUs (AMD EPYC).", "r²SCAN+U relaxation, 3 runs (spin-polarised): from 69 s (30 atoms, 128 k-points, 7 steps) to 2.5 min (60 atoms, 75 k-points, 10 steps) on 16 vCPUs (AMD EPYC), summing to 5.2 min.", "r²SCAN+U single point with band energies (60 atoms, 126 k-points, bands at 136 k-points, spin-polarised): 3.5 min on 16 vCPUs (AMD EPYC).", "Together these used 6.3 vCPU-hours."]}}